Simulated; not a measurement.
{"formula": "Ti3O3N2", "space_group": "Cm", "property": "point defect", "of": {"defect": "Al on Ti's site", "site": ["Ti", "2a", 0, 0, 0]}, "method": {"name": "r²SCAN supercell at one k-point, searched from several starting structures in PBEsol, relaxed in VASP, given its energies by single points in our DFT code, corrected for its size, and set against HSE06's band edges", "program": "VASP 6.6.1 for the supercells' structures, with our DFT code for their energies, our DFT code for the band edges and the permittivity, and pydefect 0.10.1 for the correction", "known_error": "Twenty-four acceptors' levels were 0.26 eV from measured ones on average, and mostly too deep, and localised holes were up to 0.8 eV too deep; formation energies were 0.5 eV off for Schottky and Frenkel pairs, nearly all in halides, and a like calculation of neutral oxygen vacancies was 0.8 eV off. All those tests but the oxygen vacancies' had VASP's energies for the supercells, and not our DFT code's. The cells weren't relaxed again in our DFT code, which would usually change the energies only slightly. A capture's relaxation and emission peak are more sensitive to that."}, "notes": ["Only the nearest neighbours are listed, so longer bonds may be left out. In such a compound of Ti, HSE06's gap may be too wide as well as too narrow, and the levels' depths err with it. The edges' error also passes into the formation energies of charged states, and of those with a shallow or localised carrier.", "The remaining notes are on the crystal's structure and ground state.", "The gap in r²SCAN is typically 20 to 30% too narrow, by our tests."], "caution": "Some of these results are doubtful; see the notes after them.", "values": {"host_band_gap_eV": 2.98, "stable_charges": [0, -1], "further_charges_may_be_stable": true, "transition_levels": [{"charges": "0/-1", "above_valence_band_eV": 0.39, "below_conduction_band_eV": 2.59, "kind": "hole localised at the defect"}], "formation_energy_with_fermi_level_at_valence_band_top_eV": {"0": 2.58, "-1": 2.97}, "formation_energy_with_fermi_level_in_mid_gap_eV": 1.48, "growth_for_these_energies": {"chemical_potentials_from_elements_at_0_K_eV": {"Al": -3.77, "Ti": -3.98}, "in_equilibrium_with": ["the phases into which the crystal would decompose, in its place", "solid Ti₈N₉ from our own calculations", "solid TiO₂ from the Materials Project", "solid Al₂O₃ from the Materials Project"]}, "unpaired_electrons": {"0": 1, "-1": 0}, "capture_of_a_carrier": {"charge_before": 0, "captures": "electron", "zero_phonon_line_eV": 2.59, "relaxation_energy_eV": 0.75, "mean_phonon_energy_meV": 67, "huang_rhys_factor": 11.1, "classical_barrier_to_nonradiative_capture_eV": 1.12, "emission_peak_if_radiative_eV": 1.84, "emission_width_at_300_K_eV": 0.57}}, "structure": {"cell": {"a": 9.812, "b": 3.777, "c": 9.899, "beta": 90.57}, "sites": [["Ti", "2a", 0, 0, 0], ["Ti", "2a", 0.0079, 0, 0.3932], ["Ti", "2a", 0.0652, 0, 0.6951], ["Ti", "2a", 0.675, 0, 0.1936], ["Ti", "2a", 0.7204, 0, 0.4966], ["Ti", "2a", 0.73, 0, 0.8882], ["O", "2a", 0.1121, 0, 0.1842], ["O", "2a", 0.5503, 0, 0.0184], ["O", "2a", 0.6155, 0, 0.6898], ["O", "2a", 0.8186, 0, 0.3256], ["O", "2a", 0.909, 0, 0.8215], ["O", "2a", 0.9099, 0, 0.559], ["N", "2a", 0.1694, 0, 0.8663], ["N", "2a", 0.1708, 0, 0.5209], ["N", "2a", 0.5591, 0, 0.3649], ["N", "2a", 0.8192, 0, 0.0599]], "relaxed_in": "r²SCAN", "starting_structure": "a calculated one from the Alexandria database"}, "ground_state": {"method": "r²SCAN", "program": "our DFT code", "energy_above_hull_meV_per_atom": 36, "magnetic_order": "none"}, "notes_on_the_results": {"notes": ["Charges from +1 to −1 were calculated, in a supercell of 80 atoms whose images lie 9.8 Å apart. There, at one mean-value k-point, away from Γ, VASP relaxed twelve defect structures with PBEsol, and then, with r²SCAN, the best at each charge that the defect held. A relaxation stops, often at its first step in the second functional, once it is predicted to gain under 4 meV more in the first or 8 meV in the second, and that gain is counted. One that runs out of steps may have up to 50 meV left. The size correction (after Kumagai and Oba) uses a static permittivity of 26 to 57 by axis. Of three sites it is on the one that is lowest at a charge of −1, by 0.06 and 0.36 eV in PBEsol. Its other charges were started only there, and on another site its levels may differ. Of the six sites that Ti has, only three were calculated.", "Aligned by the mean electrostatic potential, HSE06's valence-band top lies 0.41 eV below r²SCAN's, and its conduction-band bottom 0.51 eV above r²SCAN's, whose gap is 2.06 eV with the supercell's settings. Unless it is said below, a deep level stays put while those edges move, so its depth changes by that edge's shift.", "The formation energies and levels are from single points in our DFT code with r²SCAN, at the same k-point, on the structures that VASP relaxed: the perfect cell's and the defect's at charges of +1 and −1, and also as the trapped hole distorts it. The elements' energies are our DFT code's too, as the chemical potentials are. The structures, the spins, the orbitals that decide which states count and the relaxation that follows a capture are VASP's. So are r²SCAN's own gap and band edges above.", "At the level (0/−1) the hole is localised on a single N (one with 1 Al and 2 Ti neighbours). Its energy is taken from the orbital that it empties, in the distorted cell with that orbital filled, since r²SCAN would spread it out, and moves with the valence-band top from r²SCAN to HSE06. It isn't known whether the defect can turn positive, since no starting structure put a second hole into the first one's distortion.", "At a charge of −1, it has 4 O at 1.91 to 2.03 Å and 2 N at 1.91 to 2.04 Å, where Ti had 2 N at 1.88 to 2.13 Å and 4 O at 1.96 to 2.12 Å. At a charge of 0 the defect has the localised hole. 50% of its orbital is on one N, with 21% in all on two Ti nearby. The N's 2 bonds to Ti, of 1.84 to 1.91 Å, lengthen by between 0.11 and 0.15 Å, and its bond to Al, of 1.91 Å, lengthens by 0.02 Å.", "By these energies the crystal can't form from N₂ and O₂ at 1000 K and 1 bar (−1.03 eV for N and −1.10 eV for O), so, of the growths that its competing phases allow, the one that needs the least of those gases is taken, whether or not it is the best. These energies put the crystal 36 meV per atom above its competing phases of other formulas, so it is taken as level with them, which narrows the chemical potentials' range or fixes them.", "At a charge of 0 the defect can capture an electron from the conduction-band bottom, which frees 2.59 eV. The atoms then move, by 1.3 amu^½ Å in mass-weighted distance, and give 0.75 eV to phonons, so the emission peaks at 1.84 eV. Of that relaxation, 0.20 eV is the correction for the cell's size, mostly for the ions' polarisation beyond it. The motion and its forces are only those within the cell. By the forces that set off that motion, the phonons' mean energy is 67 meV, and so the Huang–Rhys factor is 11. That makes the band 0.53 eV wide at half its height in the cold, and 0.57 eV at 300 K. The two states' parabolas cross 1.1 eV up, which is the classical barrier to capture without light. Any error in HSE06's gap passes into these energies. Stiff modes rule the phonons' mean energy, so the Huang–Rhys factor is a lower bound. In our tests in GaN, this method's emission peaks were 0.15 to 0.9 eV too low.", "With the Fermi level at the valence-band top, the formation energy is 4.68 eV at a charge of +1. By these runs that charge is never stable, and in a larger cell the defect may not keep it.", "With the Fermi level less than 0.01 eV below the conduction-band bottom its energy is below zero, so it would form until it had pushed the Fermi level back.", "The remaining notes are on the crystal's structure and ground state.", "Another structure of this formula, one from the Materials Project in space group Cm too but with its atoms arranged differently, lies 26 meV per atom below the crystal."]}, "run_times": {"this_property": ["Our DFT code, r²SCAN single point (16 atoms, 48 k-points): 12 s on 4 vCPUs (AMD EPYC).", "Our DFT code, HSE06 single point with band energies (16 atoms, 60 k-points, bands at 4 k-points): 2.1 min on 16 vCPUs (AMD EPYC).", "Our DFT code, r²SCAN single point with band energies (16 atoms, 108 k-points, bands at 4 k-points): 21 s on 4 vCPUs (AMD EPYC).", "Our DFT code, r²SCAN DFPT Γ-point phonons, permittivity and Born charges with their ground state (16 atoms, 80 k-points, further k-points of its own for the field's response): 61 s on 16 vCPUs (AMD EPYC).", "pydefect, finite-size charge corrections, 19 runs: 2 to 3 s each on 4 vCPUs, summing to 43 s.", "Our DFT code, r²SCAN single point, 4 runs (80 atoms, 1 k-point): from 24 s to 39 s (charged cell) on 4 vCPUs (Intel Xeon), summing to 2.0 min.", "Our DFT code, r²SCAN single point with band energies (16 atoms, 108 k-points, bands at 15 k-points): 35 s on 4 vCPUs (Intel Xeon).", "Its runs, timed or not, include those on the perfect crystal, and any on an element, but not those behind its hull of competing phases."]}}